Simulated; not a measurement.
{"formula": "Sc5Au2", "space_group": "Ibam", "property": "Bader charges", "method": {"name": "r²SCAN, with Bader's analysis of the density", "program": "our DFT code", "known_error": "In our tests on over 100 crystals, our DFT code's and VASP's mean charges of an element differed by 0.01 e in the median, and by about 0.3 e at most, in perchlorates, where our DFT code's match a calculation with all the electrons."}, "notes": ["Sites are numbered by element in the order of the structure's list, and are given only where an element's atoms differ by 0.05 e or more.", "A Bader charge is not an oxidation state: in a salt it's usually smaller, and in an alloy it also counts how the atoms share the space.", "Our own script averages the atoms' charges, and gives any maximum of the density on a bond between two like atoms of a non-metal or metalloid to those atoms.", "Electrons between the atoms, as in an electride, count as an atom's unless the density has a maximum there.", "The values leave out spin–orbit coupling."], "caution": "The crystal's structure or ground state is in some doubt; see the notes after the results.", "structure": {"cell": {"a": 6.668, "b": 14.41, "c": 6.327}, "sites": [["Sc", "4a", 0, 0, 0.25], ["Sc", "8g", 0, 0.2289, 0.25], ["Sc", "8j", 0.1447, 0.4122, 0], ["Au", "8j", 0.2515, 0.6181, 0]], "relaxed_in": "r²SCAN", "starting_structure": "a calculated one from the Alexandria database"}, "values": {"mean_charges_e": {"Sc": 1.34, "Au": -3.35}, "charges_of_unlike_sites_e": {"Sc1": 1.39, "Sc2": 1.37, "Sc3": 1.28}, "mean_basin_volumes_Å3": {"Sc": 13.9, "Au": 41.3}}, "ground_state": {"method": "r²SCAN", "program": "our DFT code", "energy_above_hull_meV_per_atom": 75, "magnetic_order": "ferromagnetic", "kind_of_order_is_decided_in_this_method": false}, "notes_on_the_results": {"notes": ["The remaining notes are on the crystal's structure and ground state.", "The magnetic order is undecided, since the lowest states are too close to rank with confidence. DFT often gives a metal weak moments that the real one lacks, so this one's may not be real."]}, "run_times": {"this_property": ["Our DFT code, r²SCAN single point with Bader charges (14 atoms, 320 k-points, spin-polarised): 32 s on 16 vCPUs (AMD EPYC)."]}}